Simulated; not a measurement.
{"material": "amorphous Sr₀.₈Nb₀.₂O₁.₃ on GaN", "family": "amorphous insulators on GaN and silicon carbide", "design": {"channel": "GaN", "host": "Sr", "guest": "Nb", "share": 0.2, "nitrogen": 0}, "what": "one periodic stack of amorphous Sr₀.₈Nb₀.₂O₁.₃ and GaN(0001), with two interfaces", "formula": "Ga120Nb10Sr40H18N120O74", "method": "Quenched from the melt with the learned potential PET-MAD, and partly relaxed in r²SCAN with the channel's inner planes held. The barriers use this stack's line-up, HSE06 edges for the channel, and dielectric-dependent PBE0 edges for the vibrating glass. The channel is two mirrored halves, whose backs are capped with hydrogen and face each other across a gap.", "check_against_measurements": {"summary": "Barriers for holes were compared with 18 photoemission values from three groups, mostly of simple oxides on GaN. A change of insulator within one group's values was 0.63 eV off, against 1.03 eV for predicting no change, but among the metal oxides alone it was hardly better than predicting no change. Barriers for electrons failed the same check (1.6 eV off, no better than no change), and oxynitrides, the interface's own dipole and the other properties are unchecked.", "properties": {"barrier for holes": {"bar": "missed, with an error in a change of 0.63 eV, where 0.5 was allowed and predicting no change gives 1.03", "least_change_taken_as_resolved": "0.65 eV"}}, "failed": {"barrier for electrons": "an error in a change of 1.63 eV, against a bar of 0.50 and 1.60 for predicting no change"}}, "known_limit": "Against 12 measured cases on GaN and SiC, ten of this method's conduction edges were within about 0.8 eV, as often high as low. MgO's was about 3 eV too low, and that of an oxide of Al and Ti 1.5 eV too high. So a change in the barrier for electrons between insulators was no better than predicting none.", "caveats": ["By our own rule, a cell is partly crystallised if its cations' strongest Bragg peak is over half a perfect crystal's. Glassy ones have 0.15 to 0.4 of it, and some lie between.", "The hybrid's gaps of these glasses can miss those of real films by about 2 eV either way. Silica's is 9.9 eV against a measured 8.9 (Afanas'ev and Stesmans, 2000), and MgO's barriers on GaN are 2.3 eV for holes and 0.1 for electrons, against a measured 1.2 and 2.8 (Supardan and colleagues, 2019)."], "quench_ps": 13.8, "partly_crystallised": false, "strongest_bragg_peak_of_the_cations": 0.216, "barriers_ev": {"electrons": 0.747, "holes": 1.13}, "r2scan_gap_at_one_k_point_ev": 1.714, "largest_force_left_ev_angstrom": 0.113, "structure_from_learned_potential": {"lattice_angstrom": [[9.567, 5.524, 0.0], [-9.567, 5.524, 0.0], [0.0, 0.0, 51.89]], "sites_fractional": [["Ga", 0.002, 0.5011, 0.53], ["Ga", 0.162, 0.8352, 0.5451], ["Ga", 0.0063, 0.0074, 0.5422], ["Ga", 0.1759, 0.3388, 0.5406], ["Ga", 0.3319, 0.6671, 0.5415], ["Ga", 0.3362, 0.1693, 0.5325], ["Ga", 0.4992, 0.5086, 0.5424], ["Ga", 0.6834, 0.8413, 0.5454], ["Ga", 0.5098, 0.0025, 0.5424], ["Ga", 0.662, 0.3322, 0.5406], ["Ga", 0.8335, 0.6648, 0.5436], ["Ga", 0.8344, 0.1802, 0.5404], ["N", 0.168, 0.6745, 0.5282], ["N", 0.3355, 0.9985, 0.5303], ["N", 0.1705, 0.1718, 0.5266], ["N", 0.3355, 0.5058, 0.5276], ["N", 0.5061, 0.833, 0.5307], ["N", 0.5004, 0.3419, 0.5276], ["N", 0.6708, 0.6696, 0.5299], ["N", 0.8404, 0.0128, 0.5295], ["N", 0.6647, 0.1689, 0.5272], ["N", 0.8308, 0.4976, 0.5279], ["N", 0.9989, 0.8345, 0.5298], ["N", 0.0086, 0.3364, 0.5269], ["Ga", 0.1709, 0.6714, 0.49], ["Ga", 0.3337, 0.9969, 0.4909], ["Ga", 0.1645, 0.1667, 0.4895], ["Ga", 0.3341, 0.5008, 0.4907], ["Ga", 0.5025, 0.8332, 0.4922], ["Ga", 0.5019, 0.3371, 0.4898], ["Ga", 0.6674, 0.668, 0.4921], ["Ga", 0.8336, 0.0006, 0.4918], ["Ga", 0.6661, 0.1665, 0.4904], ["Ga", 0.8296, 0.5003, 0.4898], ["Ga", 0.9996, 0.8332, 0.4921], ["Ga", 0.0007, 0.3301, 0.4893], ["N", 0.0, 0.5, 0.4783], ["N", 0.1667, 0.8333, 0.4783], ["N", 0.0, 0.0, 0.4783], ["N", 0.1667, 0.3333, 0.4783], ["N", 0.3333, 0.6667, 0.4783], ["N", 0.3333, 0.1667, 0.4783], ["N", 0.5, 0.5, 0.4783], ["N", 0.6667, 0.8333, 0.4783], ["N", 0.5, 0.0, 0.4783], ["N", 0.6667, 0.3333, 0.4783], ["N", 0.8333, 0.6667, 0.4783], ["N", 0.8333, 0.1667, 0.4783], ["Ga", 0.0, 0.5, 0.4406], ["Ga", 0.1667, 0.8333, 0.4406], ["Ga", 0.0, 0.0, 0.4406], ["Ga", 0.1667, 0.3333, 0.4406], ["Ga", 0.3333, 0.6667, 0.4406], ["Ga", 0.3333, 0.1667, 0.4406], ["Ga", 0.5, 0.5, 0.4406], ["Ga", 0.6667, 0.8333, 0.4406], ["Ga", 0.5, 0.0, 0.4406], ["Ga", 0.6667, 0.3333, 0.4406], ["Ga", 0.8333, 0.6667, 0.4406], ["Ga", 0.8333, 0.1667, 0.4406], ["N", 0.1667, 0.6667, 0.4283], ["N", 0.3333, 1.0, 0.4283], ["N", 0.1667, 0.1667, 0.4283], ["N", 0.3333, 0.5, 0.4283], ["N", 0.5, 0.8333, 0.4283], ["N", 0.5, 0.3333, 0.4283], ["N", 0.6667, 0.6667, 0.4283], ["N", 0.8333, 1.0, 0.4283], ["N", 0.6667, 0.1667, 0.4283], ["N", 0.8333, 0.5, 0.4283], ["N", 0.0, 0.8333, 0.4283], ["N", 1.0, 0.3333, 0.4283], ["Ga", 0.1667, 0.6667, 0.3906], ["Ga", 0.3333, 1.0, 0.3906], ["Ga", 0.1667, 0.1667, 0.3906], ["Ga", 0.3333, 0.5, 0.3906], ["Ga", 0.5, 0.8333, 0.3906], ["Ga", 0.5, 0.3333, 0.3906], ["Ga", 0.6667, 0.6667, 0.3906], ["Ga", 0.8333, 1.0, 0.3906], ["Ga", 0.6667, 0.1667, 0.3906], ["Ga", 0.8333, 0.5, 0.3906], ["Ga", 0.0, 0.8333, 0.3906], ["Ga", 1.0, 0.3333, 0.3906], ["N", 0.0, 0.5, 0.3782], ["N", 0.1667, 0.8333, 0.3782], ["N", 0.0, 0.0, 0.3782], ["N", 0.1667, 0.3333, 0.3782], ["N", 0.3333, 0.6667, 0.3782], ["N", 0.3333, 0.1667, 0.3782], ["N", 0.5, 0.5, 0.3782], ["N", 0.6667, 0.8333, 0.3782], ["N", 0.5, 0.0, 0.3782], ["N", 0.6667, 0.3333, 0.3782], ["N", 0.8333, 0.6667, 0.3782], ["N", 0.8333, 0.1667, 0.3782], ["Ga", 0.0, 0.5, 0.3405], ["Ga", 0.1667, 0.8333, 0.3405], ["Ga", 0.0, 0.0, 0.3405], ["Ga", 0.1667, 0.3333, 0.3405], ["Ga", 0.3333, 0.6667, 0.3405], ["Ga", 0.3333, 0.1667, 0.3405], ["Ga", 0.5, 0.5, 0.3405], ["Ga", 0.6667, 0.8333, 0.3405], ["Ga", 0.5, 0.0, 0.3405], ["Ga", 0.6667, 0.3333, 0.3405], ["Ga", 0.8333, 0.6667, 0.3405], ["Ga", 0.8333, 0.1667, 0.3405], ["N", 0.1667, 0.6667, 0.3282], ["N", 0.3333, 1.0, 0.3282], ["N", 0.1667, 0.1667, 0.3282], ["N", 0.3333, 0.5, 0.3282], ["N", 0.5, 0.8333, 0.3282], ["N", 0.5, 0.3333, 0.3282], ["N", 0.6667, 0.6667, 0.3282], ["N", 0.8333, 1.0, 0.3282], ["N", 0.6667, 0.1667, 0.3282], ["N", 0.8333, 0.5, 0.3282], ["N", 0.0, 0.8333, 0.3282], ["N", 1.0, 0.3333, 0.3282], ["H", 0.3333, 1.0, 0.3085], ["H", 0.1667, 0.1667, 0.3085], ["H", 0.3333, 0.5, 0.3085], ["H", 0.5, 0.8333, 0.3085], ["H", 0.6667, 0.6667, 0.3085], ["H", 0.6667, 0.1667, 0.3085], ["H", 0.8333, 0.5, 0.3085], ["H", 0.0, 0.8333, 0.3085], ["H", 1.0, 0.3333, 0.3085], ["Ga", 0.9969, 0.4973, 0.9971], ["Ga", 0.1678, 0.8288, 0.9977], ["Ga", 0.9953, 0.9914, 0.9981], ["Ga", 0.1678, 0.3408, 0.9981], ["Ga", 0.3477, 0.6754, 0.9956], ["Ga", 0.3237, 0.166, 0.9973], ["Ga", 0.5023, 0.4988, 0.0114], ["Ga", 0.671, 0.8211, 0.9988], ["Ga", 0.5053, 0.0101, 0.9966], ["Ga", 0.6637, 0.3491, 0.9985], ["Ga", 0.8353, 0.6636, 0.0116], ["Ga", 0.8329, 0.1613, 0.9983], ["N", 0.1717, 0.6625, 0.0102], ["N", 0.3327, 0.0013, 0.0104], ["N", 0.1592, 0.1662, 0.0113], ["N", 0.3377, 0.5064, 0.0124], ["N", 0.5093, 0.8409, 0.0105], ["N", 0.4919, 0.3261, 0.0138], ["N", 0.6688, 0.6643, 0.0165], ["N", 0.8308, 0.9932, 0.012], ["N", 0.6701, 0.178, 0.0104], ["N", 0.8358, 0.4974, 0.0142], ["N", 0.0038, 0.8316, 0.0133], ["N", 0.9981, 0.3326, 0.0113], ["Ga", 0.1674, 0.6658, 0.0482], ["Ga", 0.3341, 0.0002, 0.0484], ["Ga", 0.1659, 0.1671, 0.0488], ["Ga", 0.3289, 0.501, 0.0505], ["Ga", 0.5008, 0.8348, 0.0484], ["Ga", 0.4989, 0.3278, 0.0512], ["Ga", 0.667, 0.6695, 0.0535], ["Ga", 0.8334, 0.9997, 0.0492], ["Ga", 0.6672, 0.1671, 0.0484], ["Ga", 0.834, 0.4952, 0.0514], ["Ga", 0.0054, 0.8381, 0.051], ["Ga", 0.9991, 0.3328, 0.0489], ["N", 0.0, 0.5, 0.0624], ["N", 0.1667, 0.8333, 0.0624], ["N", 0.0, 0.0, 0.0624], ["N", 0.1667, 0.3333, 0.0624], ["N", 0.3333, 0.6667, 0.0624], ["N", 0.3333, 0.1667, 0.0624], ["N", 0.5, 0.5, 0.0624], ["N", 0.6667, 0.8333, 0.0624], ["N", 0.5, 0.0, 0.0624], ["N", 0.6667, 0.3333, 0.0624], ["N", 0.8333, 0.6667, 0.0624], ["N", 0.8333, 0.1667, 0.0624], ["Ga", 0.0, 0.5, 0.1001], ["Ga", 0.1667, 0.8333, 0.1001], ["Ga", 0.0, 0.0, 0.1001], ["Ga", 0.1667, 0.3333, 0.1001], ["Ga", 0.3333, 0.6667, 0.1001], ["Ga", 0.3333, 0.1667, 0.1001], ["Ga", 0.5, 0.5, 0.1001], ["Ga", 0.6667, 0.8333, 0.1001], ["Ga", 0.5, 0.0, 0.1001], ["Ga", 0.6667, 0.3333, 0.1001], ["Ga", 0.8333, 0.6667, 0.1001], ["Ga", 0.8333, 0.1667, 0.1001], ["N", 0.1667, 0.6667, 0.1124], ["N", 0.3333, 1.0, 0.1124], ["N", 0.1667, 0.1667, 0.1124], ["N", 0.3333, 0.5, 0.1124], ["N", 0.5, 0.8333, 0.1124], ["N", 0.5, 0.3333, 0.1124], ["N", 0.6667, 0.6667, 0.1124], ["N", 0.8333, 1.0, 0.1124], ["N", 0.6667, 0.1667, 0.1124], ["N", 0.8333, 0.5, 0.1124], ["N", 0.0, 0.8333, 0.1124], ["N", 1.0, 0.3333, 0.1124], ["Ga", 0.1667, 0.6667, 0.1502], ["Ga", 0.3333, 1.0, 0.1502], ["Ga", 0.1667, 0.1667, 0.1502], ["Ga", 0.3333, 0.5, 0.1502], ["Ga", 0.5, 0.8333, 0.1502], ["Ga", 0.5, 0.3333, 0.1502], ["Ga", 0.6667, 0.6667, 0.1502], ["Ga", 0.8333, 1.0, 0.1502], ["Ga", 0.6667, 0.1667, 0.1502], ["Ga", 0.8333, 0.5, 0.1502], ["Ga", 0.0, 0.8333, 0.1502], ["Ga", 1.0, 0.3333, 0.1502], ["N", 0.0, 0.5, 0.1625], ["N", 0.1667, 0.8333, 0.1625], ["N", 0.0, 0.0, 0.1625], ["N", 0.1667, 0.3333, 0.1625], ["N", 0.3333, 0.6667, 0.1625], ["N", 0.3333, 0.1667, 0.1625], ["N", 0.5, 0.5, 0.1625], ["N", 0.6667, 0.8333, 0.1625], ["N", 0.5, 0.0, 0.1625], ["N", 0.6667, 0.3333, 0.1625], ["N", 0.8333, 0.6667, 0.1625], ["N", 0.8333, 0.1667, 0.1625], ["Ga", 0.0, 0.5, 0.2002], ["Ga", 0.1667, 0.8333, 0.2002], ["Ga", 0.0, 0.0, 0.2002], ["Ga", 0.1667, 0.3333, 0.2002], ["Ga", 0.3333, 0.6667, 0.2002], ["Ga", 0.3333, 0.1667, 0.2002], ["Ga", 0.5, 0.5, 0.2002], ["Ga", 0.6667, 0.8333, 0.2002], ["Ga", 0.5, 0.0, 0.2002], ["Ga", 0.6667, 0.3333, 0.2002], ["Ga", 0.8333, 0.6667, 0.2002], ["Ga", 0.8333, 0.1667, 0.2002], ["N", 0.1667, 0.6667, 0.2125], ["N", 0.3333, 1.0, 0.2125], ["N", 0.1667, 0.1667, 0.2125], ["N", 0.3333, 0.5, 0.2125], ["N", 0.5, 0.8333, 0.2125], ["N", 0.5, 0.3333, 0.2125], ["N", 0.6667, 0.6667, 0.2125], ["N", 0.8333, 1.0, 0.2125], ["N", 0.6667, 0.1667, 0.2125], ["N", 0.8333, 0.5, 0.2125], ["N", 0.0, 0.8333, 0.2125], ["N", 1.0, 0.3333, 0.2125], ["H", 0.3333, 1.0, 0.2322], ["H", 0.1667, 0.1667, 0.2322], ["H", 0.3333, 0.5, 0.2322], ["H", 0.5, 0.8333, 0.2322], ["H", 0.6667, 0.6667, 0.2322], ["H", 0.6667, 0.1667, 0.2322], ["H", 0.8333, 0.5, 0.2322], ["H", 0.0, 0.8333, 0.2322], ["H", 1.0, 0.3333, 0.2322], ["Sr", 0.0758, 0.7345, 0.8066], ["O", 0.6286, 0.2311, 0.705], ["O", 0.5145, 0.8624, 0.842], ["O", 0.2199, 0.6179, 0.7995], ["O", 0.2992, 0.9082, 0.6989], ["Sr", 0.5351, 0.6943, 0.7304], ["O", 0.7264, 0.9031, 0.807], ["Sr", 0.0123, 0.1371, 0.8223], ["O", 0.7526, 0.1209, 0.6197], ["O", 0.5679, 0.2448, 0.911], ["Sr", 0.871, 0.3623, 0.714], ["Sr", 0.3875, 0.5717, 0.8295], ["O", 0.5382, 0.8775, 0.7046], ["Sr", 0.6959, 0.6852, 0.7822], ["Sr", 0.7386, 0.5384, 0.8387], ["O", 0.8411, 0.6242, 0.5774], ["Sr", 0.0625, 0.7566, 0.7221], ["O", 0.3661, 0.3998, 0.6232], ["O", 0.0426, 0.0826, 0.899], ["O", 0.9571, 0.7074, 0.6419], ["O", 0.3169, 0.1962, 0.9629], ["O", 0.114, 0.0869, 0.6303], ["O", 0.8441, 0.2593, 0.5725], ["O", 0.6052, 0.3038, 0.5742], ["O", 0.9075, 0.1566, 0.7243], ["O", 0.8434, 0.606, 0.7954], ["O", 0.6658, 0.4925, 0.658], ["Sr", 0.9548, 0.8432, 0.6019], ["Sr", 0.7846, 0.929, 0.6913], ["Sr", 0.6362, 0.9185, 0.9452], ["Sr", 0.3556, 0.353, 0.7719], ["O", 0.2731, 0.2592, 0.8278], ["O", 0.3392, 0.3738, 0.6891], ["Nb", 0.8992, 0.1044, 0.8832], ["Sr", 0.5405, 0.6749, 0.8933], ["O", 0.1579, 0.8211, 0.5802], ["Nb", 0.7037, 0.8869, 0.8426], ["O", 0.8307, 0.1357, 0.9633], ["O", 0.318, 0.5323, 0.7528], ["Sr", 0.7521, 0.2855, 0.9447], ["O", 0.7172, 0.9298, 0.8913], ["Sr", 0.3525, 0.8528, 0.6061], ["O", 0.6746, 0.7504, 0.9665], ["Sr", 0.0494, 0.1628, 0.9449], ["O", 0.0395, 0.2606, 0.8618], ["Nb", 0.845, 0.0761, 0.756], ["O", 0.7527, 0.863, 0.578], ["O", 0.256, 0.8059, 0.6497], ["Sr", 0.1848, 0.4246, 0.7125], ["Sr", 0.5659, 0.4128, 0.7049], ["O", 0.638, 0.2897, 0.8237], ["Sr", 0.2657, 0.3045, 0.8769], ["O", 0.4242, 0.6724, 0.6202], ["Sr", 0.8659, 0.6995, 0.9525], ["Sr", 0.2868, 0.8016, 0.8655], ["O", 0.1358, 0.4465, 0.6183], ["Sr", 0.4882, 0.5784, 0.66], ["O", 0.979, 0.9489, 0.9641], ["O", 0.9982, 0.3465, 0.6786], ["O", 0.1898, 0.8167, 0.9046], ["O", 0.1925, 0.3842, 0.9639], ["Nb", 0.3161, 0.5089, 0.6004], ["Sr", 0.645, 0.4904, 0.6074], ["O", 0.5225, 0.0384, 0.9614], ["O", 0.4737, 0.5128, 0.5773], ["Sr", 0.2971, 0.1835, 0.5981], ["Sr", 0.9775, 0.1766, 0.5986], ["O", 0.0048, 0.1497, 0.776], ["Nb", 0.3891, 0.8309, 0.6775], ["O", 0.7533, 0.7788, 0.6465], ["O", 0.3111, 0.6353, 0.6817], ["O", 0.1907, 0.8011, 0.7642], ["O", 0.4435, 0.8153, 0.7625], ["Sr", 0.4387, 0.449, 0.9545], ["Sr", 0.6638, 0.2106, 0.6583], ["O", 0.7666, 0.8852, 0.7485], ["O", 0.5493, 0.016, 0.5773], ["Sr", 0.6845, 0.3742, 0.7787], ["O", 0.6298, 0.6909, 0.8497], ["Sr", 0.0114, 0.4602, 0.8724], ["O", 0.5402, 0.9375, 0.6551], ["O", 0.9578, 0.8507, 0.689], ["O", 0.6711, 0.6718, 0.6949], ["O", 0.1504, 0.8118, 0.9631], ["Sr", 0.3183, 0.0129, 0.939], ["Nb", 0.6662, 0.1988, 0.5984], ["Sr", 0.6527, 0.8735, 0.6179], ["O", 0.7848, 0.3752, 0.616], ["O", 0.5787, 0.4843, 0.7507], ["O", 0.5031, 0.1508, 0.6187], ["O", 0.8752, 0.2267, 0.9042], ["Nb", 0.2524, 0.6643, 0.7642], ["O", 0.3889, 0.6966, 0.9608], ["Nb", 0.4381, 0.2374, 0.8233], ["O", 0.9567, 0.496, 0.9628], ["Sr", 0.0626, 0.5599, 0.6564], ["Sr", 0.6227, 0.1654, 0.8654], ["O", 0.1014, 0.5641, 0.7379], ["Sr", 0.9905, 0.5238, 0.5901], ["Sr", 0.1743, 0.6357, 0.9415], ["O", 0.6604, 0.4281, 0.9673], ["O", 0.509, 0.3553, 0.8632], ["O", 0.0692, 0.0463, 0.5749], ["Sr", 0.1636, 0.2927, 0.6546], ["O", 0.8971, 0.5747, 0.6913], ["O", 0.8997, 0.9407, 0.8528], ["Sr", 0.4928, 0.0236, 0.7313], ["O", 0.7132, 0.1338, 0.7658], ["O", 0.4549, 0.4379, 0.9085], ["Nb", 0.6127, 0.4136, 0.8956], ["O", 0.5215, 0.4565, 0.8078], ["Sr", 0.9833, 0.8143, 0.8844], ["Nb", 0.8217, 0.672, 0.669], ["O", 0.0398, 0.6843, 0.8518], ["O", 0.7809, 0.0923, 0.8493], ["O", 0.7422, 0.61, 0.9059], ["O", 0.4254, 0.1796, 0.7887], ["O", 0.389, 0.0654, 0.8402], ["O", 0.2858, 0.6361, 0.5759], ["O", 0.1896, 0.3417, 0.5756], ["Sr", 0.1551, 0.9462, 0.6614], ["O", 0.2952, 0.5712, 0.8715], ["Sr", 0.5345, 0.9883, 0.8005], ["O", 0.7696, 0.4177, 0.8766]]}, "structure_after_r2scan": {"lattice_angstrom": [[9.567, 5.524, 0.0], [-9.567, 5.524, 0.0], [0.0, 0.0, 51.89]], "sites_fractional": [["Ga", 0.0008, 0.4994, 0.5308], ["Ga", 0.1604, 0.8325, 0.545], ["Ga", 0.004, 0.0032, 0.5421], ["Ga", 0.1735, 0.3352, 0.5403], ["Ga", 0.3295, 0.6631, 0.5417], ["Ga", 0.3354, 0.1678, 0.5329], ["Ga", 0.4971, 0.5063, 0.5425], ["Ga", 0.681, 0.8387, 0.5453], ["Ga", 0.5071, 0.9988, 0.5421], ["Ga", 0.659, 0.3284, 0.541], ["Ga", 0.8309, 0.6608, 0.5435], ["Ga", 0.8316, 0.177, 0.5403], ["N", 0.1668, 0.672, 0.5282], ["N", 0.334, 0.9968, 0.5302], ["N", 0.1687, 0.1684, 0.5267], ["N", 0.3334, 0.5025, 0.5276], ["N", 0.5035, 0.8294, 0.5305], ["N", 0.4994, 0.3403, 0.5277], ["N", 0.6689, 0.6672, 0.5298], ["N", 0.8386, 0.0101, 0.5295], ["N", 0.6625, 0.1663, 0.5272], ["N", 0.8287, 0.4939, 0.528], ["N", 0.9968, 0.8308, 0.5297], ["N", 0.0062, 0.3341, 0.5271], ["Ga", 0.1704, 0.671, 0.4902], ["Ga", 0.3335, 0.9967, 0.491], ["Ga", 0.1645, 0.1664, 0.4897], ["Ga", 0.334, 0.5006, 0.4908], ["Ga", 0.502, 0.8324, 0.4923], ["Ga", 0.5018, 0.3371, 0.4901], ["Ga", 0.6671, 0.6676, 0.4921], ["Ga", 0.8334, 0.0004, 0.4918], ["Ga", 0.6659, 0.1663, 0.4905], ["Ga", 0.8296, 0.4999, 0.4901], ["Ga", 0.9993, 0.8327, 0.4921], ["Ga", 0.0007, 0.3302, 0.4895], ["N", 0.0, 0.5, 0.4783], ["N", 0.1667, 0.8333, 0.4783], ["N", 0.0, 0.0, 0.4783], ["N", 0.1667, 0.3333, 0.4783], ["N", 0.3333, 0.6667, 0.4783], ["N", 0.3333, 0.1667, 0.4783], ["N", 0.5, 0.5, 0.4783], ["N", 0.6667, 0.8333, 0.4783], ["N", 0.5, 0.0, 0.4783], ["N", 0.6667, 0.3333, 0.4783], ["N", 0.8333, 0.6667, 0.4783], ["N", 0.8333, 0.1667, 0.4783], ["Ga", 0.0, 0.5, 0.4406], ["Ga", 0.1667, 0.8333, 0.4406], ["Ga", 0.0, 0.0, 0.4406], ["Ga", 0.1667, 0.3333, 0.4406], ["Ga", 0.3333, 0.6667, 0.4406], ["Ga", 0.3333, 0.1667, 0.4406], ["Ga", 0.5, 0.5, 0.4406], ["Ga", 0.6667, 0.8333, 0.4406], ["Ga", 0.5, 0.0, 0.4406], ["Ga", 0.6667, 0.3333, 0.4406], ["Ga", 0.8333, 0.6667, 0.4406], ["Ga", 0.8333, 0.1667, 0.4406], ["N", 0.1667, 0.6667, 0.4283], ["N", 0.3333, 1.0, 0.4283], ["N", 0.1667, 0.1667, 0.4283], ["N", 0.3333, 0.5, 0.4283], ["N", 0.5, 0.8333, 0.4283], ["N", 0.5, 0.3333, 0.4283], ["N", 0.6667, 0.6667, 0.4283], ["N", 0.8333, 1.0, 0.4283], ["N", 0.6667, 0.1667, 0.4283], ["N", 0.8333, 0.5, 0.4283], ["N", 0.0, 0.8333, 0.4283], ["N", 1.0, 0.3333, 0.4283], ["Ga", 0.1667, 0.6667, 0.3906], ["Ga", 0.3333, 1.0, 0.3906], ["Ga", 0.1667, 0.1667, 0.3906], ["Ga", 0.3333, 0.5, 0.3906], ["Ga", 0.5, 0.8333, 0.3906], ["Ga", 0.5, 0.3333, 0.3906], ["Ga", 0.6667, 0.6667, 0.3906], ["Ga", 0.8333, 1.0, 0.3906], ["Ga", 0.6667, 0.1667, 0.3906], ["Ga", 0.8333, 0.5, 0.3906], ["Ga", 0.0, 0.8333, 0.3906], ["Ga", 1.0, 0.3333, 0.3906], ["N", 0.0, 0.5, 0.3782], ["N", 0.1667, 0.8333, 0.3782], ["N", 0.0, 0.0, 0.3782], ["N", 0.1667, 0.3333, 0.3782], ["N", 0.3333, 0.6667, 0.3782], ["N", 0.3333, 0.1667, 0.3782], ["N", 0.5, 0.5, 0.3782], ["N", 0.6667, 0.8333, 0.3782], ["N", 0.5, 0.0, 0.3782], ["N", 0.6667, 0.3333, 0.3782], ["N", 0.8333, 0.6667, 0.3782], ["N", 0.8333, 0.1667, 0.3782], ["Ga", 0.0, 0.5, 0.3405], ["Ga", 0.1667, 0.8333, 0.3405], ["Ga", 0.0, 0.0, 0.3405], ["Ga", 0.1667, 0.3333, 0.3405], ["Ga", 0.3333, 0.6667, 0.3405], ["Ga", 0.3333, 0.1667, 0.3405], ["Ga", 0.5, 0.5, 0.3405], ["Ga", 0.6667, 0.8333, 0.3405], ["Ga", 0.5, 0.0, 0.3405], ["Ga", 0.6667, 0.3333, 0.3405], ["Ga", 0.8333, 0.6667, 0.3405], ["Ga", 0.8333, 0.1667, 0.3405], ["N", 0.1667, 0.6667, 0.3282], ["N", 0.3333, 1.0, 0.3282], ["N", 0.1667, 0.1667, 0.3282], ["N", 0.3333, 0.5, 0.3282], ["N", 0.5, 0.8333, 0.3282], ["N", 0.5, 0.3333, 0.3282], ["N", 0.6667, 0.6667, 0.3282], ["N", 0.8333, 1.0, 0.3282], ["N", 0.6667, 0.1667, 0.3282], ["N", 0.8333, 0.5, 0.3282], ["N", 0.0, 0.8333, 0.3282], ["N", 1.0, 0.3333, 0.3282], ["H", 0.3333, 1.0, 0.3085], ["H", 0.1667, 0.1667, 0.3085], ["H", 0.3333, 0.5, 0.3085], ["H", 0.5, 0.8333, 0.3085], ["H", 0.6667, 0.6667, 0.3085], ["H", 0.6667, 0.1667, 0.3085], ["H", 0.8333, 0.5, 0.3085], ["H", 0.0, 0.8333, 0.3085], ["H", 1.0, 0.3333, 0.3085], ["Ga", 0.9935, 0.4928, 0.9971], ["Ga", 0.1637, 0.8256, 0.9982], ["Ga", 0.9977, 0.9955, 0.9981], ["Ga", 0.1652, 0.3366, 0.9979], ["Ga", 0.3448, 0.6738, 0.9958], ["Ga", 0.3247, 0.1649, 0.9982], ["Ga", 0.5014, 0.4986, 0.0104], ["Ga", 0.6721, 0.8253, 0.9988], ["Ga", 0.5003, 0.0081, 0.9968], ["Ga", 0.6622, 0.3491, 0.999], ["Ga", 0.8332, 0.6627, 0.0112], ["Ga", 0.8279, 0.1594, 0.9986], ["N", 0.1686, 0.6596, 0.0103], ["N", 0.329, 0.9978, 0.0108], ["N", 0.1606, 0.1665, 0.0117], ["N", 0.3357, 0.5043, 0.0119], ["N", 0.5079, 0.8402, 0.0104], ["N", 0.4916, 0.3268, 0.0142], ["N", 0.6672, 0.6649, 0.016], ["N", 0.8319, 0.9949, 0.0122], ["N", 0.666, 0.1765, 0.0104], ["N", 0.8351, 0.4974, 0.0142], ["N", 0.0009, 0.8316, 0.0131], ["N", 0.9958, 0.3294, 0.0113], ["Ga", 0.1669, 0.6652, 0.0483], ["Ga", 0.3335, 0.9997, 0.0487], ["Ga", 0.1659, 0.1671, 0.049], ["Ga", 0.329, 0.5007, 0.0502], ["Ga", 0.5007, 0.8349, 0.0483], ["Ga", 0.4988, 0.3285, 0.0513], ["Ga", 0.6666, 0.6693, 0.0531], ["Ga", 0.8337, 0.0, 0.0493], ["Ga", 0.6664, 0.1671, 0.0485], ["Ga", 0.8342, 0.4956, 0.0513], ["Ga", 0.0047, 0.8379, 0.0508], ["Ga", 0.9989, 0.3322, 0.0488], ["N", 0.0, 0.5, 0.0624], ["N", 0.1667, 0.8333, 0.0624], ["N", 0.0, 0.0, 0.0624], ["N", 0.1667, 0.3333, 0.0624], ["N", 0.3333, 0.6667, 0.0624], ["N", 0.3333, 0.1667, 0.0624], ["N", 0.5, 0.5, 0.0624], ["N", 0.6667, 0.8333, 0.0624], ["N", 0.5, 0.0, 0.0624], ["N", 0.6667, 0.3333, 0.0624], ["N", 0.8333, 0.6667, 0.0624], ["N", 0.8333, 0.1667, 0.0624], ["Ga", 0.0, 0.5, 0.1001], ["Ga", 0.1667, 0.8333, 0.1001], ["Ga", 0.0, 0.0, 0.1001], ["Ga", 0.1667, 0.3333, 0.1001], ["Ga", 0.3333, 0.6667, 0.1001], ["Ga", 0.3333, 0.1667, 0.1001], ["Ga", 0.5, 0.5, 0.1001], ["Ga", 0.6667, 0.8333, 0.1001], ["Ga", 0.5, 0.0, 0.1001], ["Ga", 0.6667, 0.3333, 0.1001], ["Ga", 0.8333, 0.6667, 0.1001], ["Ga", 0.8333, 0.1667, 0.1001], ["N", 0.1667, 0.6667, 0.1124], ["N", 0.3333, 1.0, 0.1124], ["N", 0.1667, 0.1667, 0.1124], ["N", 0.3333, 0.5, 0.1124], ["N", 0.5, 0.8333, 0.1124], ["N", 0.5, 0.3333, 0.1124], ["N", 0.6667, 0.6667, 0.1124], ["N", 0.8333, 1.0, 0.1124], ["N", 0.6667, 0.1667, 0.1124], ["N", 0.8333, 0.5, 0.1124], ["N", 0.0, 0.8333, 0.1124], ["N", 1.0, 0.3333, 0.1124], ["Ga", 0.1667, 0.6667, 0.1502], ["Ga", 0.3333, 1.0, 0.1502], ["Ga", 0.1667, 0.1667, 0.1502], ["Ga", 0.3333, 0.5, 0.1502], ["Ga", 0.5, 0.8333, 0.1502], ["Ga", 0.5, 0.3333, 0.1502], ["Ga", 0.6667, 0.6667, 0.1502], ["Ga", 0.8333, 1.0, 0.1502], ["Ga", 0.6667, 0.1667, 0.1502], ["Ga", 0.8333, 0.5, 0.1502], ["Ga", 0.0, 0.8333, 0.1502], ["Ga", 1.0, 0.3333, 0.1502], ["N", 0.0, 0.5, 0.1625], ["N", 0.1667, 0.8333, 0.1625], ["N", 0.0, 0.0, 0.1625], ["N", 0.1667, 0.3333, 0.1625], ["N", 0.3333, 0.6667, 0.1625], ["N", 0.3333, 0.1667, 0.1625], ["N", 0.5, 0.5, 0.1625], ["N", 0.6667, 0.8333, 0.1625], ["N", 0.5, 0.0, 0.1625], ["N", 0.6667, 0.3333, 0.1625], ["N", 0.8333, 0.6667, 0.1625], ["N", 0.8333, 0.1667, 0.1625], ["Ga", 0.0, 0.5, 0.2002], ["Ga", 0.1667, 0.8333, 0.2002], ["Ga", 0.0, 0.0, 0.2002], ["Ga", 0.1667, 0.3333, 0.2002], ["Ga", 0.3333, 0.6667, 0.2002], ["Ga", 0.3333, 0.1667, 0.2002], ["Ga", 0.5, 0.5, 0.2002], ["Ga", 0.6667, 0.8333, 0.2002], ["Ga", 0.5, 0.0, 0.2002], ["Ga", 0.6667, 0.3333, 0.2002], ["Ga", 0.8333, 0.6667, 0.2002], ["Ga", 0.8333, 0.1667, 0.2002], ["N", 0.1667, 0.6667, 0.2125], ["N", 0.3333, 1.0, 0.2125], ["N", 0.1667, 0.1667, 0.2125], ["N", 0.3333, 0.5, 0.2125], ["N", 0.5, 0.8333, 0.2125], ["N", 0.5, 0.3333, 0.2125], ["N", 0.6667, 0.6667, 0.2125], ["N", 0.8333, 1.0, 0.2125], ["N", 0.6667, 0.1667, 0.2125], ["N", 0.8333, 0.5, 0.2125], ["N", 0.0, 0.8333, 0.2125], ["N", 1.0, 0.3333, 0.2125], ["H", 0.3333, 1.0, 0.2322], ["H", 0.1667, 0.1667, 0.2322], ["H", 0.3333, 0.5, 0.2322], ["H", 0.5, 0.8333, 0.2322], ["H", 0.6667, 0.6667, 0.2322], ["H", 0.6667, 0.1667, 0.2322], ["H", 0.8333, 0.5, 0.2322], ["H", 0.0, 0.8333, 0.2322], ["H", 1.0, 0.3333, 0.2322], ["Sr", 0.0458, 0.7088, 0.806], ["O", 0.615, 0.2127, 0.705], ["O", 0.4922, 0.8588, 0.8423], ["O", 0.1942, 0.594, 0.7995], ["O", 0.2859, 0.8859, 0.6984], ["Sr", 0.5115, 0.6673, 0.7292], ["O", 0.698, 0.8909, 0.8052], ["Sr", 0.9866, 0.1164, 0.8221], ["O", 0.7433, 0.1063, 0.6193], ["O", 0.5393, 0.2228, 0.9109], ["Sr", 0.8579, 0.3403, 0.714], ["Sr", 0.3479, 0.5266, 0.8281], ["O", 0.5247, 0.8585, 0.7055], ["Sr", 0.6629, 0.659, 0.7827], ["Sr", 0.7107, 0.5129, 0.8383], ["O", 0.8352, 0.6159, 0.5772], ["Sr", 0.0464, 0.7352, 0.7217], ["O", 0.3552, 0.3822, 0.6226], ["O", 0.012, 0.0525, 0.8983], ["O", 0.9508, 0.6841, 0.6417], ["O", 0.3265, 0.1943, 0.964], ["O", 0.1035, 0.0659, 0.6307], ["O", 0.8384, 0.2507, 0.5728], ["O", 0.5984, 0.2936, 0.5744], ["O", 0.8713, 0.1227, 0.7252], ["O", 0.8129, 0.58, 0.7953], ["O", 0.6534, 0.4621, 0.6588], ["Sr", 0.9456, 0.831, 0.6022], ["Sr", 0.7693, 0.9108, 0.6934], ["Sr", 0.6113, 0.9049, 0.9443], ["Sr", 0.3319, 0.3255, 0.7701], ["O", 0.245, 0.2419, 0.8275], ["O", 0.3267, 0.3535, 0.6892], ["Nb", 0.8691, 0.0767, 0.8828], ["Sr", 0.5142, 0.6502, 0.8907], ["O", 0.1567, 0.819, 0.5801], ["Nb", 0.6733, 0.8689, 0.8406], ["O", 0.8079, 0.1244, 0.9639], ["O", 0.2973, 0.5087, 0.7536], ["Sr", 0.7289, 0.2735, 0.9448], ["O", 0.6863, 0.9062, 0.8913], ["Sr", 0.3469, 0.8397, 0.6058], ["O", 0.6816, 0.7628, 0.9663], ["Sr", 0.0173, 0.1609, 0.943], ["O", 0.0124, 0.2366, 0.8621], ["Nb", 0.8109, 0.0434, 0.7571], ["O", 0.7474, 0.8589, 0.578], ["O", 0.2522, 0.7875, 0.6494], ["Sr", 0.174, 0.4066, 0.7123], ["Sr", 0.5535, 0.3936, 0.7045], ["O", 0.6057, 0.262, 0.8233], ["Sr", 0.236, 0.2783, 0.8771], ["O", 0.4149, 0.6564, 0.6204], ["Sr", 0.8696, 0.7158, 0.9525], ["Sr", 0.2564, 0.7719, 0.865], ["O", 0.1274, 0.4317, 0.6184], ["Sr", 0.4765, 0.5564, 0.6593], ["O", 0.9901, 0.9628, 0.9638], ["O", 0.9914, 0.3265, 0.6791], ["O", 0.1592, 0.7894, 0.9044], ["O", 0.184, 0.3697, 0.9634], ["Nb", 0.3082, 0.4949, 0.6001], ["Sr", 0.6391, 0.4843, 0.608], ["O", 0.5042, 0.0287, 0.9616], ["O", 0.47, 0.5085, 0.5773], ["Sr", 0.2872, 0.1625, 0.5987], ["Sr", 0.9693, 0.1651, 0.5981], ["O", 0.9736, 0.1206, 0.7761], ["Nb", 0.3817, 0.8123, 0.6774], ["O", 0.7327, 0.7302, 0.6414], ["O", 0.3051, 0.6167, 0.6822], ["O", 0.1641, 0.7746, 0.7643], ["O", 0.4174, 0.7906, 0.7619], ["Sr", 0.4285, 0.434, 0.9536], ["Sr", 0.6542, 0.2033, 0.658], ["O", 0.7374, 0.854, 0.7486], ["O", 0.542, 0.0057, 0.5768], ["Sr", 0.6566, 0.3488, 0.7786], ["O", 0.5954, 0.6708, 0.846], ["Sr", 0.9809, 0.4335, 0.8725], ["O", 0.5382, 0.9182, 0.6561], ["O", 0.9393, 0.8277, 0.6872], ["O", 0.6574, 0.6536, 0.6932], ["O", 0.1342, 0.8002, 0.9638], ["Sr", 0.2967, 0.0039, 0.9395], ["Nb", 0.6575, 0.185, 0.5984], ["Sr", 0.6445, 0.8566, 0.6181], ["O", 0.7731, 0.3608, 0.6164], ["O", 0.5561, 0.4613, 0.7502], ["O", 0.4928, 0.1308, 0.6187], ["O", 0.8529, 0.199, 0.9054], ["Nb", 0.2289, 0.6402, 0.7642], ["O", 0.3795, 0.6907, 0.9609], ["Nb", 0.4079, 0.2142, 0.8226], ["O", 0.949, 0.4783, 0.9628], ["Sr", 0.0569, 0.541, 0.6569], ["Sr", 0.5872, 0.1333, 0.8643], ["O", 0.0835, 0.5415, 0.7372], ["Sr", 0.979, 0.5137, 0.5916], ["Sr", 0.1619, 0.6275, 0.9413], ["O", 0.6559, 0.4281, 0.9679], ["O", 0.4798, 0.3345, 0.8621], ["O", 0.0618, 0.0359, 0.5751], ["Sr", 0.1538, 0.2727, 0.6543], ["O", 0.8845, 0.5529, 0.691], ["O", 0.8665, 0.9153, 0.8518], ["Sr", 0.4785, 0.0059, 0.7307], ["O", 0.6815, 0.1054, 0.7663], ["O", 0.4281, 0.4141, 0.9077], ["Nb", 0.5841, 0.3891, 0.8942], ["O", 0.4934, 0.4272, 0.8067], ["Sr", 0.9559, 0.7907, 0.8828], ["Nb", 0.8087, 0.6479, 0.6679], ["O", 0.0094, 0.6562, 0.8512], ["O", 0.7569, 0.0733, 0.8496], ["O", 0.7126, 0.588, 0.9019], ["O", 0.3944, 0.1513, 0.7881], ["O", 0.3521, 0.0433, 0.8402], ["O", 0.2798, 0.626, 0.5758], ["O", 0.1843, 0.3309, 0.5754], ["Sr", 0.1426, 0.9208, 0.6611], ["O", 0.2692, 0.546, 0.8707], ["Sr", 0.4949, 0.9641, 0.7992], ["O", 0.7389, 0.3856, 0.8757]]}, "definitions": "The barrier for holes is the channel's valence edge less the insulator's, and that for electrons is the insulator's conduction edge less the channel's. By our own rule, the glass's valence edge passes over one filled level for every 20 anions, which in oxides usually puts it 0.2 to 0.7 eV under the highest, and with nitrogen can put it further. Its conduction edge passes over up to as many empty levels that are spread over fewer than ten atoms.", "run_times": ["r²SCAN and HSE06 on the channel's crystal (4 atoms): 11 s on 16 vCPUs (Intel Xeon).", "melt, quench and vibrations of the glass with PET-MAD, 6 runs (92 atoms): 644 to 1,434 s each on 4 vCPUs (AMD EPYC, Intel Xeon).", "r²SCAN relaxation of the glass in the DFT code, 6 runs (92 atoms): 172 to 766 s each on 16 vCPUs (AMD EPYC, Intel Xeon).", "levels of the glass in the DFT code, once with HSE06 and twice with dielectric-dependent PBE0, 6 runs (92 atoms): 350 to 508 s each on 16 vCPUs (AMD EPYC, Intel Xeon).", "melt and quench of the insulator on the channel with PET-MAD, 10 runs (292 atoms): 1,254 to 6,199 s each on 16 vCPUs (AMD EPYC).", "r²SCAN relaxation of the stack in the DFT code, 10 runs (382 atoms): 748 to 1,547 s each on 16 vCPUs (Intel Xeon)."]}